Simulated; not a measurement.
{"formula": "Tl2TeBr6", "space_group": "P4/mnc", "property": "relaxed structure and ground state", "method": {"name": "r²SCAN0", "program": "dft", "in_general": "The crystal is relaxed with density functional theory in a plane-wave PAW code, using r²SCAN0, a hybrid of r²SCAN with a quarter of exact exchange, with spin. DFT starts from a learned potential's guess (PET-MAD or PET-OMat) where that lies near the starting structure, and from the starting structure too where the guess goes far. A few collinear magnetic orders are tried wherever a moment survives, and the relaxation keeps the starting symmetry unless such an order lowers it. All this is at 0 K, for perfectly ordered crystals, without zero-point energy, spin–orbit coupling, a Hubbard U or long-range dispersion forces. Here r²SCAN relaxes each crystal first and searches its magnetic orders. r²SCAN0 then relaxes it again on a coarser k-mesh, and its energy is corrected to the usual mesh by the change that r²SCAN shows between the two. In HSE06, where we tested it, that leaves an error of about 2 meV per atom in an insulator, and up to 20 in a metal. Where both functionals give a crystal no moments and a gap of over 0.15 eV, and r²SCAN shows that the coarser mesh displaces its structure, that is corrected in the same way.", "caveats": ["r²SCAN0 is meant for wide gaps. In our tests, those that it put under 5 eV were 0.8 eV too wide on average.", "Spin–orbit coupling, which is left out, may narrow this gap. In our tests on 202 insulators with thallium, pooled over methods from PBE and r²SCAN to hybrids and G₀W₀, it took 0.15 eV off the gap in the median, and up to 1.0."]}, "structure": {"cell": {"a": 7.42, "c": 11.066}, "sites": [["Tl", "4d", 0, 0.5, 0.25], ["Te", "2a", 0, 0, 0], ["Br", "4e", 0, 0, 0.244], ["Br", "8h", 0.2019, 0.3014, 0]], "relaxed_in": "r²SCAN0", "starting_structure": "a measured one from the Crystallography Open Database", "before_relaxation": {"space_group": "P4/mnc", "cell": {"a": 7.468, "c": 10.682}, "sites": [["Tl", "4d", 0, 0.5, 0.25], ["Te", "2a", 0, 0, 0], ["Br", "4e", 0, 0, 0.255], ["Br", "8h", 0.2292, 0.2883, 0]]}}, "values": {"volume_Å3_per_atom": 33.84, "density_g_per_cm3": 5.54, "formation_energy_eV_per_atom": -0.709, "band_gap_eV": 3.52, "least_direct_gap_eV": 3.75, "magnetic_order": "none"}, "measured": ["Measured at an unlisted temperature: a = 7.468 Å and c = 10.682 Å (Journal of Alloys and Compounds 367, 115, 2004; COD 1533512). The relaxed volume is 2.3% larger. In the measured cell, the relaxed fractional coordinates put every atom within 0.23 Å of its measured place."], "notes_on_the_results": {"notes": ["Relaxed Tl₂TeBr₆: space group P4/mnc, 18 atoms in the primitive cell, 33.84 Å³ per atom, 5.54 g/cm³", "Neighbours: Tl has 8 Br (4 at 3.47 and 4 at 3.71 Å) [distorted TlBr₈ cube; 4 more Br at 4.19 Å]. Te has 6 Br (4 at 2.69 and 2 at 2.70 Å) [TeBr₆ octahedron]. Br1 has 1 Te at 2.70 Å and 4 Tl at 3.71 Å. Br2 has 1 Te at 2.69 Å and 2 Tl at 3.47 Å.", "DFT ends in this structure both from the starting structure and from a learned potential's guess. Those two relaxations were in r²SCAN, from whose result r²SCAN0 went on.", "Formation energy: −0.709 eV per atom, from hcp Tl (space group P6_3/mmc), trigonal Te (space group P3_121) and solid Br₂ (space group Cmce).", "Magnetism: no moments.", "r²SCAN had relaxed the crystal to 33.94 Å³ per atom.", "Band gap (r²SCAN0): 3.52 eV, indirect, from Γ to R. The least direct gap is 3.75 eV, at R. Spin–orbit coupling, which is left out, may narrow this gap. In our tests on 202 insulators with thallium, pooled over methods from PBE and r²SCAN to hybrids and G₀W₀, it took 0.15 eV off the gap in the median, and up to 1.0. On this structure r²SCAN's gap is 2.35 eV, and its least direct gap is 2.55 eV. r²SCAN0 is meant for wide gaps. In our tests, those that it put under 5 eV were 0.8 eV too wide on average."]}, "run_times": {"this_calculation": ["r²SCAN single point, 4 runs (18 atoms): from 17 s (8 k-points) to 36 s (64 k-points) on 4 vCPUs (Intel Xeon), summing to 1.8 min.", "r²SCAN relaxation, 2 runs (18 atoms, 18 k-points): 28 s (5 steps) and 34 s (6 steps) on 4 vCPUs (Intel Xeon).", "r²SCAN relaxation (18 atoms, 64 k-points, 2 steps): 12 s on 16 vCPUs (Intel Xeon).", "r²SCAN0 relaxation (18 atoms, 8 k-points, 4 steps): 46 s on 16 vCPUs (Intel Xeon).", "r²SCAN single point with band energies (18 atoms, 18 k-points, bands at 29 k-points): 7 s on 16 vCPUs (Intel Xeon).", "r²SCAN single point with band energies (18 atoms, 18 k-points, bands at 18 k-points): 39 s on 4 vCPUs (Intel Xeon).", "r²SCAN0 single point with band energies (18 atoms, 18 k-points, bands at 2 k-points): 52 s on 16 vCPUs (Intel Xeon).", "Together these used 45 vCPU-minutes."]}}